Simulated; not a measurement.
{"formula": "Hf4TlInC2", "space_group": "P-6m2", "property": "optical response and colour of a metal", "method": {"name": "r²SCAN", "program": "dft", "known_error": "In our tests on 21 metals, its reflectance near 633 nm missed the measured one by 4 percentage points in the median, but by 19 to 28 in copper, TiN and AuAl₂, and in an earlier test by 38 in VN."}, "notes": ["The spectrum is that of independent particles, without local fields or spin–orbit coupling. The free electrons' damping isn't calculated, but taken as 0.1 eV. The transitions between bands are smeared by 0.1 eV, and their lifetimes, which would smooth peaks and dips, are left out.", "A reflectance is a flat surface's at normal incidence, and the colour is that of its mirror reflection in daylight. They and ε are means over polarisations. The film is free-standing and has that mean ε, and the sunlight is AM1.5G. The sphere is far smaller than the wavelength, and a value for a range is a mean over photon energy.", "The lowest plasmon is taken as the first energy at which ε₁ rises through zero with an ε₂ under 2, or under 5 if that zero is sharp. The strongest peak of energy loss can lie far higher. Over 8 eV ε₁ often grazes zero, so the plasmon can be many eV wide, and another zero could have counted. Its energy hasn't been tested against measurement."], "values": {"unscreened_plasma_energy_of_free_electrons_eV": 4.15, "least_unscreened_plasma_energy_over_polarisations_eV": 1.86, "polarisation_of_plasmon_and_onset": "across c", "lowest_plasmon_eV": 14.85, "interband_onset_eV": null, "reflectance_percent": {"450 nm": 48, "550 nm": 51, "633 nm": 52, "650 nm": 52}, "permittivity_at_633_nm": {"ε1": 3.7, "ε2": 19}, "interband_ε2": {"0.5 eV": 18, "0.75 eV": 19, "1 eV": 24, "1.25 eV": 25, "1.5 eV": 17, "2 eV": 19, "3 eV": 12, "5 eV": 9.0}, "colour_CIELAB": {"L*": 77, "a*": 0, "b*": 3, "C*": 3}, "sunlight_absorbed_by_an_opaque_piece_percent": 47, "daylight_through_a_10_nm_film_percent": 25, "width_of_hyperbolic_range_eV": 0.0, "absorption_of_a_small_sphere_in_water_um2_per_um3": {"400 to 700 nm": 15, "700 to 1350 nm": 5.3}, "mean_interband_ε2_from_800_to_2500_nm": 21}, "structure": {"cell": {"a": 3.324, "c": 14.77}, "sites": [["Hf", "2g", 0, 0, 0.3325], ["Hf", "2h", "1/3", "2/3", 0.1683], ["Tl", "1a", 0, 0, 0], ["In", "1d", "1/3", "2/3", 0.5], ["C", "2i", "2/3", "1/3", 0.2498]], "relaxed_in": "r²SCAN", "starting_structure": "a calculated one from the Open Quantum Materials Database"}, "ground_state": {"method": "r²SCAN", "program": "dft", "energy_above_hull_meV_per_atom": 0, "magnetic_order": "none"}, "notes_on_the_results": {"notes": ["The free electrons' plasma energy is 4.15 eV (4.9 across c and 1.9 along c). The plasmon is given for light polarised across c, where the crystal conducts best. That polarisation's ε₁ first rises through zero at 0.92 eV, but with an ε₂ of 27 that is too damped to count as a plasmon. The lowest zero that is sharp, or has little loss, is the plasmon at 14.85 eV.", "Up to 8 eV, the mean ε₂ of the transitions between bands has local peaks of 27 at 1.1 eV and 13 at 4.7 eV. For light polarised across c, the ε₂ of the transitions between bands is already over 1 at 0.3 eV, the lowest energy that is looked at, so no onset is given. A clear window, in which it stays under 1 just above the plasmon, is looked for only where the plasmon lies under 5 eV.", "At 633 nm, by axis, ε is −1.8 + 21i across c and 15 + 15i along c. Depending on the polarisation, it reflects 56% across c and 45% along c, a contrast of 12 points by the unrounded values.", "The absorption of a small sphere of it in water has no strong, clear peak between 0.5 and 5 eV, but rises to 57 μm² per μm³ by 5 eV. The sphere's plasmon needs ε₁ near −3.5 and a small ε₂.", "From 1.88 eV to 2.91 eV, ε₁ is negative for one polarisation and positive for another, and that is the widest of several such stretches. But to count as hyperbolic it has to be larger in size than ε₂ in both, and no such range is 0.05 eV wide. Within that stretch it comes nearest at 2.16 eV, where ε is −2.4 + 17i across c and 16 + 18i along c."]}, "run_times": {"this_property": ["r²SCAN single point with independent-particle optics (8 atoms, 507 k-points, 132 bands, k·p interpolation between the k-points): 1.7 min on 4 vCPUs (Intel Xeon)."]}}